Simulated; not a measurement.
{"formula": "Ca3CrTa3N8", "space_group": "R-3m", "property": "orbital make-up of the electronic states", "method": {"name": "r²SCAN, with Löwdin's projections of the states", "program": "our DFT code", "known_error": "In our tests on 61 crystals, our DFT code and VASP agreed within 0.05 eV on a centre and 1 point on a share nine times in ten, but another choice of orbitals often changes a share by 10 to 60% of itself, and typically moves a centre by 0.1 eV, or by 0.3 for an early metal's d and 0.7 for a metal's p."}, "notes": ["Our DFT code projects the states on free atoms' orbitals, made orthogonal by Löwdin's method, and our own script averages over energy, so counts and shares are approximate.", "A shell's centre is the mean energy of the middle 80% of its filled states, over all its element's atoms, and its marks are the means around their 10% and 90% points. Its count includes its share of the bonds, so a formally empty shell has one too.", "What a shell has below the lowest energy that is counted, as in the 2s bands of N, O and F, is left out, so its count can be short.", "Energies are from the valence-band top, and states are counted down to −12 eV. A shell may have gaps between its marks, so its centre is a mean and needn't be a level. Weight in a distant band can pull a mark far out, and the centre too.", "The shares of the highest filled and the lowest empty state are means over any states that are degenerate with them. Those within 0.3 eV can differ, since a flatter band nearby can outweigh that state.", "The rest of the states lies in shells that aren't named, such as most elements' outer s, or in no orbital, as between the atoms. Most metals' empty p shells aren't projected on, so their neighbours' counts and shares take in part of that weight.", "The empty d shell of Ca is projected on for the shares, and not for the counts.", "The d shell of Ca is wide enough to take in part of the neighbours' states, so its weight in the filled states can be too high.", "These states are calculated without spin–orbit coupling, which would split Ta 5d.", "The remaining notes are on the crystal's structure and ground state.", "r²SCAN can choose the wrong magnetic order, or give one to a crystal that really has none."], "caution": "The crystal's structure or ground state is in some doubt; see the notes after the results.", "values": {"filled_shells": {"Cr 3d": {"electrons_per_atom": 4.4, "centre_eV": -2.02, "lower_mark_eV": -4.6, "upper_mark_eV": -0.3}, "Ta 5d": {"electrons_per_atom": 2.7, "centre_eV": -4.4, "lower_mark_eV": -5.9, "upper_mark_eV": -2.3}, "N 2p": {"electrons_per_atom": 4.3, "centre_eV": -3.35, "lower_mark_eV": -5.4, "upper_mark_eV": -1.3}}, "shares_within_0.3_eV_of_the_valence_band_top_percent": {"Cr 3d": 54, "N 2p": 35, "Ta 5d": 5, "Ca 3d": 3, "the rest": 3}, "shares_within_0.3_eV_of_the_conduction_band_bottom_percent": {"Ta 5d": 46, "Ca 3d": 28, "N 2p": 14, "Cr 3d": 8, "the rest": 5}, "shares_of_the_highest_filled_state_percent": {"Cr 3d": 50, "N 2p": 43, "Ta 5d": 3, "Ca 3d": 1, "the rest": 3}, "shares_of_the_lowest_empty_state_percent": {"Ta 5d": 48, "Ca 3d": 33, "N 2p": 12, "Cr 3d": 3, "the rest": 5}}, "structure": {"cell": {"a": 6.228, "c": 16.656}, "sites": [["Ca", "9d", 0.5, 0, 0.5], ["Cr", "3a", 0, 0, 0], ["Ta", "9e", 0.5, 0, 0], ["N", "6c", 0, 0, 0.2622], ["N", "18h", 0.165, 0.835, 0.6013]], "relaxed_in": "r²SCAN", "starting_structure": "a calculated one from the Alexandria database"}, "ground_state": {"method": "r²SCAN", "program": "our DFT code", "energy_above_hull_meV_per_atom": 55, "magnetic_order": "antiferromagnetic"}, "notes_on_the_results": {"notes": ["The remaining notes are on the crystal's structure and ground state.", "Calculated moments can open a gap as narrow as this crystal's in one that is really a metal, as r²SCAN's do in TaSe₂, though a real gap may also be wider."]}, "run_times": {"this_property": ["Our DFT code, r²SCAN single point with density of states, 2 runs (30 atoms, 100 k-points, 486-point k-mesh for the density of states, spin-polarised): 1.7 to 1.8 min each on 16 vCPUs (AMD EPYC).", "Of these, the runs added for the analysis of the shells (methods run: r²SCAN) used 28 vCPU-minutes.", "Of these, the runs added for the analysis of the band edges (methods run: r²SCAN) used 27 vCPU-minutes.", "A calculation may also rest on runs that weren't added for it."]}}